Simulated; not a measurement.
{"formula": "BaCo2Sn4O11", "space_group": "C2/c", "property": "orbital make-up of the electronic states", "method": {"name": "r²SCAN+U (U = 2.3 eV on Co), with Löwdin's projections of the states", "program": "our DFT code", "known_error": "In our tests on eleven compounds of Cr to Ni, VASP's U, which acts on other orbitals than our DFT code's, gave the d states 1 to 9 points more of the valence edge, in one made the lowest empty state another band's, and moved the d states' centre up by up to 0.4 eV and the anion's p down by up to 0.6 in the five where those were compared, while another choice of orbitals often changes a share by 10 to 60% of itself."}, "notes": ["Our DFT code projects the states on free atoms' orbitals, made orthogonal by Löwdin's method, and our own script averages over energy, so counts and shares are approximate.", "A shell's centre is the mean energy of the middle 80% of its filled states, over all its element's atoms, and its marks are the means around their 10% and 90% points. Its count includes its share of the bonds, so a formally empty shell has one too.", "What a shell has below the lowest energy that is counted, as in the 2s bands of N, O and F, is left out, so its count can be short.", "Energies are from the valence-band top, and states are counted down to −12 eV, or −17 for Ba 5p and Sn 5s. A shell may have gaps between its marks, so its centre is a mean and needn't be a level. Weight in a distant band can pull a mark far out, and the centre too.", "The U lowers the filled states of the shell that it acts on and raises the empty ones, so these figures depend on its size.", "The shares of the highest filled and the lowest empty state are means over any states that are degenerate with them. Those within 0.3 eV can differ, since a flatter band nearby can outweigh that state.", "The empty d shell of Ba is projected on for the shares, and not for the counts.", "The d shell of Ba is wide enough to take in part of the neighbours' states, so its weight in the filled states can be too high.", "These states are calculated without spin–orbit coupling, which would split Ba 5p and Sn 5p.", "The remaining notes are on the crystal's structure and ground state.", "In our tests on oxides, the gap in r²SCAN with a U missed measured ones by 0.5 eV on average, and was about as often too wide as too narrow.", "r²SCAN+U can choose the wrong magnetic order, or give one to a crystal that really has none."], "caution": "Some of these results are doubtful; see the notes after them.", "values": {"filled_shells": {"Ba 5p": {"electrons_per_atom": 5.9, "centre_eV": -11.33, "lower_mark_eV": -11.4, "upper_mark_eV": -10.8}, "Co 3d": {"electrons_per_atom": 7.2, "centre_eV": -2.39, "lower_mark_eV": -5.1, "upper_mark_eV": -0.3}, "Sn 5s": {"electrons_per_atom": 0.6, "centre_eV": -7.18, "lower_mark_eV": -8.1, "upper_mark_eV": -4.5}, "Sn 5p": {"electrons_per_atom": 0.9, "centre_eV": -4.67, "lower_mark_eV": -6.3, "upper_mark_eV": -2.7}, "O 2p": {"electrons_per_atom": 5.1, "centre_eV": -3.15, "lower_mark_eV": -6.2, "upper_mark_eV": -1.3}}, "shares_within_0.3_eV_of_the_valence_band_top_percent": {"Co 3d": 64, "O 2p": 33, "Sn 5p": 1, "the rest": 2}, "shares_within_0.3_eV_of_the_conduction_band_bottom_percent": {"Sn 5s": 34, "O 2p": 14, "Sn 5p": 2, "Co 3d": 2, "the rest": 49}, "shares_of_the_highest_filled_state_percent": {"O 2p": 57, "Co 3d": 41, "the rest": 2}, "shares_of_the_lowest_empty_state_percent": {"Sn 5s": 34, "O 2p": 10, "Co 3d": 1, "Sn 5p": 1, "the rest": 53}}, "structure": {"cell": {"a": 6.079, "b": 10.611, "c": 14.092, "beta": 89.94}, "sites": [["Ba", "4e", 0, 0.1681, 0.25], ["Co", "4c", 0.25, 0.25, 0], ["Co", "4e", 0, 0.8317, 0.25], ["Sn", "4a", 0, 0, 0], ["Sn", "4d", 0.25, 0.25, 0.5], ["Sn", "8f", 0.0079, 0.4971, 0.3538], ["O", "4e", 0, 0.6449, 0.25], ["O", "8f", 0.0042, 0.3262, 0.4188], ["O", "8f", 0.0083, 0.1636, 0.5773], ["O", "8f", 0.2209, 0.425, 0.2472], ["O", "8f", 0.2369, 0.0849, 0.0815], ["O", "8f", 0.2425, 0.0862, 0.4173]], "relaxed_in": "r²SCAN+U (U = 2.3 eV on Co)", "starting_structure": "a calculated one from the Materials Project"}, "ground_state": {"method": "r²SCAN+U", "program": "our DFT code", "energy_above_hull_meV_per_atom": 0, "magnetic_order": "antiferromagnetic"}, "notes_on_the_results": {"notes": ["The highest energy at which Ba 5p holds most of the states is −11.23 eV, and the next band begins 2.80 eV above that.", "The rest of the states lies in shells that aren't named, such as most elements' outer s, or in no orbital, as between the atoms. At the conduction-band bottom it is so large that the named shells are a poor description. Most metals' empty p shells aren't projected on, so their neighbours' counts and shares take in part of that weight.", "The remaining notes are on the crystal's structure and ground state.", "The electrons with a U may settle in several states, and this is the lowest that a search found in this cell."]}, "run_times": {"this_property": ["Our DFT code, r²SCAN+U single point with density of states, 2 runs (72 atoms, 45 k-points, 240-point k-mesh for the density of states, spin-polarised): 27 to 33 min each on 16 vCPUs (AMD EPYC).", "Of these, the runs added for the analysis of the shells (methods run: r²SCAN+U) used 7.2 vCPU-hours.", "Of these, the runs added for the analysis of the band edges (methods run: r²SCAN+U) used 8.9 vCPU-hours.", "A calculation may also rest on runs that weren't added for it."]}}